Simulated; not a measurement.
{"formula": "SrGdCoO4", "space_group": "I4mm", "property": "Mössbauer parameters", "of": {"nucleus": "155Gd"}, "method": {"name": "r²SCAN", "program": "dft", "known_error": "In our tests its isomer shifts missed 17 measured ones by 0.02 mm/s on average, of a range of 0.7."}, "notes": ["The parameters are for atoms at rest. Velocities are for the γ ray of 86.5 keV. They are calculated without the U, on the structure and in the magnetic order that r²SCAN+U gave. The coupling is eQVzz, for the ground level's tabulated quadrupole moment Q of +1270 mb (Stone, IAEA, INDC(NDS)-0833, 2021).", "The isomer shift is against a source in SmPd₃, from the density at the nucleus by a straight line that is fitted to the measured shifts of 17 sites. Thirteen of those sites are in closely related silicides, and none is in an oxide. In our tests on three metals, Vzz was 0.4 to 1.6 times the measured one.", "Spin–orbit coupling is left out, which can move the gradients at and beside Gd. In our tests it moved some heavy elements' by next to nothing, and Bi's in Bi₂Se₃ by over half.", "The gradients are those of the magnetic state, whose order, uneven filling of the orbitals or slight distortion can give a site a gradient or an asymmetry that the structure's symmetry forbids.", "The remaining notes are on the crystal's structure and ground state.", "In our tests on oxides, the gap in r²SCAN with a U missed measured ones by 0.5 eV on average, and was about as often too wide as too narrow.", "r²SCAN+U can choose the wrong magnetic order, or give one to a crystal that really has none."], "caution": "The crystal's structure or ground state is in some doubt; see the notes after the results.", "structure": {"cell": {"a": 3.759, "c": 12.006}, "sites": [["Sr", "2a", 0, 0, 0], ["Gd", "2a", 0, 0, 0.2801], ["Co", "2a", 0, 0, 0.6398], ["O", "2a", 0, 0, 0.4714], ["O", "2a", 0, 0, 0.8016], ["O", "4b", 0, 0.5, 0.1528]], "relaxed_in": "r²SCAN+U (U = 2.3 eV on Co)", "starting_structure": "a calculated one from the Materials Project"}, "values": {"sites": {"Gd": {"isomer_shift_mm_per_s": 0.6, "quadrupole_coupling_mm_per_s": -5.88, "Vzz_1e21_V_per_m2": -13.3, "asymmetry": 0.0, "Vzz_axis": "along c (towards a neighbouring O)"}}}, "ground_state": {"method": "r²SCAN+U", "program": "dft", "energy_above_hull_meV_per_atom": 18, "magnetic_order": "antiferromagnetic"}, "notes_on_the_results": {"notes": ["No hyperfine field is given, since in our tests at Eu and Gd its contact part was 3 to 8 times the whole measured field.", "The remaining notes are on the crystal's structure and ground state.", "Learned potentials relaxed some other structures of this formula and put them higher, and DFT didn't calculate them, so one may still be lower."]}, "run_times": {"this_property": ["r²SCAN single point, 2 runs (14 atoms, spin-polarised): 26 s (72 k-points) and 65 s (240 k-points) on 16 vCPUs (AMD EPYC).", "r²SCAN single point with electric field gradients (14 atoms, 240 k-points, spin-polarised): 54 s on 16 vCPUs (AMD EPYC).", "Together these used 39 vCPU-minutes."]}}